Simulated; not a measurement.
{"formula": "MoS2", "space_group": "P6_3/mmc", "property": "point defect", "of": {"defect": "interstitial Mn"}, "method": {"name": "HSE06 supercell at one k-point, with the atoms relaxed from where r²SCAN+rVV10 left them after a search in PBEsol, and corrected for its size", "program": "VASP 6.6.1, with our DFT code for the band gap and the permittivities, and pydefect 0.10.1 for the correction", "known_error": "Twelve levels of V to Ni in five semiconductors, none an oxide or halide, lay 0.2 eV too near the valence band on average and up to 0.75; those tests had no relaxation in the hybrid. This method failed a later check on impurities of many sorts, though it would have passed without the cases in Ge. It missed 11 of 52 measured levels, and we allowed at most a fifth. With each missed one put at a band edge, it was off by 17% of the gap on average, and a guess of mid-gap by 24%. That leaves out 54 more, which it hadn't settled or hadn't been run for. Of the 33 in hosts other than Ge it missed 2, and was off by 9%, against that guess's 24%."}, "notes": ["Charges from +3 to −3 were calculated, in a supercell of 54 atoms whose images lie 9.5 Å apart. There, at one mean-value k-point, away from Γ, VASP relaxed 40 defect structures with PBEsol, and then, with r²SCAN+rVV10, the best at each charge that the defect held. A relaxation stops, often at its first step in the second functional, once it is predicted to gain under 4 meV more in the first or 8 meV in the second, and that gain is counted. One that runs out of steps may have up to 50 meV left. The size correction (after Kumagai and Oba) uses a static permittivity of 5.8 to 14.8 by axis.", "Only its likeliest places were calculated, so a lower one may have been missed. Only the nearest neighbours are listed, so longer bonds may be left out."], "caution": "Some of these results are doubtful; see the notes after them.", "values": {"host_band_gap_eV": 1.45, "stable_charges": null, "transition_levels": [{"charges": "+2/-1", "above_valence_band_eV": null, "below_conduction_band_eV": null}]}, "structure": {"cell": {"a": 3.173, "c": 12.435}, "sites": [["Mo", "2c", "1/3", "2/3", 0.25], ["S", "4f", "1/3", "2/3", 0.6249]], "relaxed_in": "r²SCAN+rVV10", "starting_structure": "a measured one from the Crystallography Open Database"}, "ground_state": {"method": "r²SCAN+rVV10", "program": "our DFT code", "energy_above_hull_meV_per_atom": 0, "magnetic_order": "none"}, "notes_on_the_results": {"notes": ["VASP then relaxed the perfect cell and six of the defect's structures in HSE06, on the same lattice but without dispersion forces. The perfect cell's atoms moved by up to 0.02 Å, which gained 0.19 eV, and the defect's structures were given the same moves beforehand. The valence-band top is the perfect cell's highest level, moved by r²SCAN's step from its k-point to the true top. The gap of 1.45 eV is HSE06's by our DFT code on r²SCAN's structure, less the 0.02 eV by which relaxing narrowed it at the cell's k-point.", "With r²SCAN+rVV10, VASP also ran the states that are stable or nearly so in a larger supercell, of 114 atoms whose images lie 13.8 Å apart, but at a charge of −2, a carrier that was held in the first cell didn't stay localised there. So they all keep the first cell's energies, of which that state's is less sure than usual.", "As the Fermi level rises through the gap, the defect's charge seems to go from +2 to −1. (+2/−1) isn't settled: at a charge of 0, a further electron may well be held like the one before it, but this method can't show by how much. The charge of −1 may not be stable at all, since the state at a charge of 0 may lie lower.", "Counting from the valence-band top, the study from r²SCAN+rVV10's energies, in HSE06's gap of 1.47 eV on r²SCAN's structure, has (+2/+1) at 1.18 eV; (+1/0) at 1.31 eV; (0/−2) at 1.41 eV.", "At a charge of +2, with five unpaired electrons and 93% of the atoms' spin on one Mn, it has 6 S at 2.48 Å. At a charge of −1, with four unpaired electrons and 58% of the atoms' spin on one Mn, it has 6 S at 2.48 Å.", "The defect's own relaxation in HSE06 gained 0.01 eV at +2, 0.04 eV at +1, 0.16 eV at 0, 0.15 eV at −1, −1.07 eV at −2 and 0.02 eV at −3. At a charge of −1 a carrier has a wide orbital, which in so small a cell gains up to 0.13 eV too much by exchange with itself, so it may be bound that much less.", "At a charge of −3 at least one starting structure didn't settle, or rearranged the whole cell, and is left out. Where Mn has a partly filled d or f shell, its levels are less sure, since its starting structures and spins come from semilocal functionals, and a hybrid too can misplace such a shell. At a charge of −1 the host's own atoms have taken moments in the hybrid, which the runs without spin lack. That can make it far too stable, so these levels and energies can't be trusted.", "These further numbers aren't settled. By HSE06's own states, at +2, +1, 0, −1, −2 and −3, (+2/−1) lies 0.10 eV below the conduction-band bottom, and (+1/0) lies 0.09 eV inside the conduction band. The energy of so spread an electron depends on the cell. At its one k-point, the perfect crystal's lowest empty level lies 0.39 eV above the conduction-band bottom, and the electron gains up to 0.13 eV by exchange with itself.", "In r²SCAN another spin lay about as low at a charge of 0. The hybrid may not have been run with that spin, so such a charge may be more stable than it seems here.", "This defect has settled charges or levels only in r²SCAN+rVV10, so no other functional confirms them. The defect wasn't calculated in DD-RSH-CAM.", "Across a series of dopants between the atoms in this crystal, r²SCAN+rVV10 and HSE06 mostly agree on the trend of the levels that both give as values. Among 18 dopants, 64 pairs of those levels have the same charges and lie at least 5% of the gap apart in some functional, and both put 55 of these pairs in the same order. That leaves out any level that one of them doesn't settle, on which they may agree less. On whether a dopant can turn positive, negative, both or neither anywhere in the gap, they agree for 22 of the 23 whose stable charges both give. DD-RSH-CAM has too few of those levels to be compared.", "The remaining notes are on the crystal's structure and ground state.", "At its size, the gap in r²SCAN+rVV10 is typically 20 to 40% too narrow, by our tests, and can be under half the real one."]}, "run_times": {"this_property": ["Our DFT code, r²SCAN single point, 2 runs (6 atoms): 4 s (98 k-points) and 9 s (432 k-points) on 4 vCPUs (Intel Xeon).", "Our DFT code, r²SCAN single point with band energies, 4 runs (6 atoms): from 7 s (98 k-points, bands at 8 k-points) to 11 s (98 k-points, bands at 79 k-points) on 4 vCPUs (Intel Xeon), summing to 34 s.", "Our DFT code, HSE06 single point with band energies (6 atoms, 243 k-points, bands at 4 k-points): 47 s on 16 vCPUs (Intel Xeon).", "Our DFT code, r²SCAN DFPT Γ-point phonons, permittivity and Born charges with their ground state (6 atoms, 243 k-points, further k-points of its own for the field's response): 12 s on 16 vCPUs (Intel Xeon).", "pydefect, finite-size charge corrections, 53 runs: 2 to 4 s each on 4 vCPUs (AMD EPYC), summing to 2.7 min.", "Its runs, timed or not, include those on the perfect crystal, and the semilocal search for the defect's structures."]}}